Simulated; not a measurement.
{"formula": "AgPd3S4", "space_group": "P4_2/m", "property": "plasma frequency and Fermi velocity", "method": {"name": "r²SCAN", "program": "The DFT code and BoltzTraP2 26.3.1", "known_error": "In our tests on 28 metals, its plasma frequencies missed the measured ones by 13% in the median and were mostly too high, most of all in the magnets Fe and FeSn, at 1.7 and 2.6 times the measured."}, "notes": ["BoltzTraP2 interpolated the bands from 751 irreducible k-points. The sums over the Fermi surface are at 300 K, without spin–orbit coupling. The plasma frequency is Drude's, unscreened. All electrons are taken to have one mean free path λ, which isn't calculated. Correlations that make electrons heavier are left out.", "The remaining notes are on the crystal's structure and ground state.", "r²SCAN puts Cu's and Ag's filled d levels too high, so such a compound's gap is typically 0.6 to 1.1 eV too narrow, and can close."], "structure": {"cell": {"a": 6.662, "c": 6.599}, "sites": [["Ag", "2e", 0, 0, 0.25], ["Pd", "2c", 0, 0.5, 0], ["Pd", "4j", 0.4576, 0.2728, 0], ["S", "8k", 0.1957, 0.3245, 0.2328]], "relaxed_in": "r²SCAN", "starting_structure": "a calculated one, made by putting other elements into a structure from the Materials Project or the Crystallography Open Database and relaxing it with the learned potential PET-OMat"}, "values": {"plasma_frequency_eV": 1.57, "rms_fermi_velocity_1e5_m_per_s": 2.41, "resistivity_times_mean_free_path_1e-16_ohm_m2": 55.5, "lowest_plasma_frequency_eV": 1.44, "highest_plasma_frequency_eV": 1.63, "resistivity_times_mean_free_path_along_best_axis_1e-16_ohm_m2": 53.7, "resistivity_times_mean_free_path_along_worst_axis_1e-16_ohm_m2": 59.4}, "ground_state": {"method": "r²SCAN", "program": "dft", "energy_above_hull_meV_per_atom": 23, "magnetic_order": "none"}, "notes_on_the_results": {"notes": ["The plasma frequency is 1.63 eV in the ab plane and 1.44 along c, with a root mean square of 1.57. On their own k-mesh, these sums have 0.30 states per eV and atom at the Fermi level.", "The resistivity times λ is 53.7 × 10⁻¹⁶ Ω m² in the ab plane and 59.4 along c, with a harmonic mean of 55.5."]}, "run_times": {"this_property": ["r²SCAN single point with band energies, 7 runs (16 atoms, 144 k-points): from 10 s (bands at 42 k-points) to 37 s (bands at 751 k-points) on 16 vCPUs (AMD EPYC), summing to 2.4 min.", "BoltzTraP2, band interpolation and Boltzmann transport, 4 runs (16 atoms): from 2 s (4 bands, 42 irreducible k-points) to 5 s (5 bands, 751 irreducible k-points) on 4 vCPUs (AMD EPYC), summing to 13 s.", "Together these used 40 vCPU-minutes."]}}